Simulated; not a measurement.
{"material": "A free film of monoclinic (P2₁/c) ZrO2 with (110) faces, 8 layers of cations thick, with its lattice free, bare", "series": ["A free film of monoclinic (P2₁/c) ZrO2 with (110) faces, 8 layers of cations thick, bare. What changes is the strain.", "A free film of a compound in the phase monoclinic (P2₁/c) with (110) faces, 8 layers of cations thick, with its lattice free, bare. What changes is the compound.", "A free film of ZrO2 with faces that come from the fluorite cube's {110}, 8 layers of cations thick, with its lattice free, bare. What changes is the phase and its face."], "method": "Plane-wave PAW DFT in VASP 6.6.1, with static nuclei and a 600 eV cutoff, on a neutral periodic film of Zr16O32 with 14 Å of vacuum and a dipole correction. It was cut from the crystal's r²SCAN+rVV10 structure (indexed on a cell of 5.130, 5.234 and 5.291 Å at 90.0°, 99.1° and 90.0°), with a face of 5.291 × 7.328 Å at 96.4°. Energies are on a 2×1 k-mesh that is shifted off Γ. Levels are on a 2×2 one with Γ, which can miss a band's edge, and so are HSE06's energies, as differences from r²SCAN+rVV10's. One-shot HSE06 is HSE06's energy and levels on r²SCAN+rVV10's orbitals, without self-consistency. There is no vibrational energy, substrate or electrode. It began as the film that was found at that lattice with the help of the learned potential PET-MAD, whose search is in its own record, and r²SCAN+rVV10 then relaxed its atoms and its face's cell, with steps from PET-MAD. Areas are those before that, and its bonds are compared with the crystal's with that strain undone. Every atom was free, with no symmetry. The other functionals' values are single points on that structure and on its crystal's. By our own marks, a film keeps its phase if at most a twentieth of its middle layers' bonds break, as few are new, and as vectors they lie within 0.42 Å of the crystal's on average. A bond that moves by over 1.2 Å counts as broken.", "known_errors": ["r²SCAN+rVV10's bare surface energies, as means over Wulff shapes, against 17 measured on oxides, nearly all by calorimetry on powders: 28% off on average (our mark is 25%), and 7 are too large in size; the changes between them are 79% off (mark 50%), and 37 of 49 go the right way. This missed our marks. The measurements disagree too: monoclinic ZrO2 has 3.45 J/m² by its heat of solution (Radha et al., 2009), and 1.93 by that of adsorbing water (Drazin and Castro, 2015).", "r²SCAN+rVV10's shifts of the outer atoms, against 18 from diffraction on TiO2, Al2O3, MgO and ZnO: 64% off on average (our mark is 40%), and 12 are too large in size; 16 of 18 have the right sign. This missed our marks.", "The crystals' ionisation energies in HSE06, one-shot or self-consistent, against 9 from photoemission on oxides and GaN: 7% off on average (our mark is 10%), and 3 are too large in size; the changes between them are 71% off (mark 50%), and 24 of 27 go the right way. This missed our marks.", "A search with twice the effort, from another seed, found a lower form, by over 0.02 J/m², in 0 of 40 bare films that keep their phase. The largest gain was 0.00 J/m², or 0% of their mean surface energy.", "The records give the forms so found, but a film with no such start may have missed as much.", "In PBEsol, Quantum ESPRESSO's energies for each area differ from VASP's by 1.1% on average, in 82 of our bare films.", "On average over the 319 of our bare ZrO2 films that had both, one-shot HSE06 differs from self-consistent HSE06 by 0.2% in the energy for each area, +0.05 eV (+0.6%) in the ionisation energy and +0.12 eV (+2.4%) in the gap."], "thickness_at_the_crystal's_density_nm": 1.46, "r²SCAN+rVV10_phase": "Of the 78 bonds that its middle has as cut, it has broken 0, and it has made 0 new. As vectors they lie 0.18 Å from the crystal's. The coordination there is 6.6. So it keeps its phase.", "energies": {"about": "The film's energy over that of its crystal, for the area of its two faces, so it's their mean.", "surface_energy_J_per_m2": {"r²SCAN+rVV10": 1.67, "r²SCAN": 1.449, "PBEsol": 1.342, "LDA": 1.541, "one-shot HSE06": 1.333, "HSE06": 1.332, "spread_as_percent_of_the_main_value": 20}, "the_compound's_usual_phase": "monoclinic (P2₁/c)", "the_film's_energy_over_that_phase's_crystal_meV_per_cation": {"r²SCAN+rVV10": 502.1, "r²SCAN": 435.6, "PBEsol": 403.4, "LDA": 463.4, "one-shot HSE06": 400.9, "HSE06": 400.5}}, "r²SCAN+rVV10_stress": {"principal_strains_percent": [1.85, -1.55], "energy_gained_by_freeing_the_lattice_meV_per_cation": 12.5}, "levels_eV": {"the_top's_vacuum_over_the_bottom's": {"r²SCAN+rVV10": 0.0, "r²SCAN": 0.0, "PBEsol": 0.0, "LDA": 0.0, "HSE06": 0.0}, "about_the_edges": "Against the vacuum beside each face. The film's own edges are its last filled and first empty levels, wherever in the film they lie. The crystal's edges are those of the bulk, placed by the mean potential at the middle layers' cations, so they leave out surface states and confinement.", "the_film's_own_edges": {"r²SCAN+rVV10": {"top": {"ionisation_energy": 6.19, "electron_affinity": 1.94}, "bottom": {"ionisation_energy": 6.2, "electron_affinity": 1.94}, "gap": 4.25}, "one-shot HSE06": {"top": {"ionisation_energy": 6.94, "electron_affinity": 1.51}, "bottom": {"ionisation_energy": 6.94, "electron_affinity": 1.51}, "gap": 5.43}, "HSE06": {"top": {"ionisation_energy": 6.87, "electron_affinity": 1.57}, "bottom": {"ionisation_energy": 6.87, "electron_affinity": 1.57}, "gap": 5.3}}, "the_crystal's_edges": {"r²SCAN+rVV10": {"top": {"ionisation_energy": 6.16, "electron_affinity": 2.02}, "bottom": {"ionisation_energy": 6.16, "electron_affinity": 2.02}, "gap": 4.15}, "one-shot HSE06": {"top": {"ionisation_energy": 6.89, "electron_affinity": 1.58}, "bottom": {"ionisation_energy": 6.89, "electron_affinity": 1.58}, "gap": 5.31}, "HSE06": {"top": {"ionisation_energy": 6.82, "electron_affinity": 1.6}, "bottom": {"ionisation_energy": 6.82, "electron_affinity": 1.6}, "gap": 5.22}}}, "r²SCAN+rVV10_structure": {"about": "Coordinations are Hoppe's effective ones, with their weighted bond lengths. An anion's charge is Bader's, with its hydrogens'. A face's anions are those down to 1.2 Å under its outer layer of cations.", "space_group_within_0.05_A": "P-1", "its_cut_leaves_two_like_faces": true, "the_crystal": {"coordination": 6.7, "bond_A": 2.143, "bader_charge_e": 2.67, "anions": ["4 O on 3 cations at 2.10 Å, -1.31 e", "4 O on 4 cations at 2.21 Å, -1.36 e"]}, "layers_of_cations_from_the_top": {"coordination": [5.3, 6.4, 6.6, 6.6, 6.6, 6.6, 6.4, 5.3], "bond_A": [2.083, 2.138, 2.13, 2.136, 2.136, 2.13, 2.138, 2.083], "bader_charge_e": [2.6, 2.65, 2.67, 2.67, 2.67, 2.67, 2.65, 2.6]}, "spacings_between_them_A": [1.248, 2.282, 1.437, 2.186, 1.437, 2.281, 1.249], "their_changes_from_the_crystal's_percent": [-17.9, 7.6, -5.5, 3.1, -5.5, 7.6, -17.8], "each_face's_anions_and_any_foreign_ones_inside": {"top": ["1 O on 2 cations at 1.99 Å, -1.25 e", "4 O on 3 cations at 2.12 Å, -1.32 e"], "bottom": ["1 O on 2 cations at 1.99 Å, -1.25 e", "4 O on 3 cations at 2.12 Å, -1.32 e"]}, "cell_A": [[5.389, -0.003, 0.0], [-0.833, 7.171, 0.0], [0.0, 0.0, 27.0]], "fractional_positions": {"O": "0.3734 0.5262 0.7405; 0.9013 0.5330 0.7393; 0.4761 0.9537 0.7340; 0.9968 0.0145 0.7310; 0.7911 0.2666 0.6803; 0.2990 0.3048 0.6676; 0.8953 0.7497 0.6640; 0.3902 0.7362 0.6599; 0.4858 0.0375 0.6085; 0.9882 0.0470 0.6061; 0.5968 0.4631 0.6025; 0.1027 0.5200 0.5867; 0.8582 0.7711 0.5490; 0.3666 0.8338 0.5328; 0.9826 0.2480 0.5272; 0.4829 0.2533 0.5265; 0.5652 0.5505 0.4735; 0.0655 0.5557 0.4728; 0.6813 0.9700 0.4672; 0.1898 0.0326 0.4510; 0.9453 0.2838 0.4133; 0.4512 0.3406 0.3976; 0.0597 0.7567 0.3939; 0.5621 0.7661 0.3915; 0.6575 0.0674 0.3402; 0.1524 0.0540 0.3360; 0.7489 0.4985 0.3325; 0.2569 0.5370 0.3197; 0.0504 0.7889 0.2690; 0.5711 0.8501 0.2660; 0.1463 0.2705 0.2607; 0.6741 0.2774 0.2595", "Zr": "0.0905 0.3014 0.7266; 0.1729 0.7662 0.7223; 0.6218 0.5095 0.6814; 0.6912 0.9825 0.6751; 0.1740 0.8058 0.5969; 0.2604 0.2781 0.5905; 0.7104 0.0155 0.5436; 0.7886 0.4884 0.5374; 0.2595 0.3153 0.4626; 0.3375 0.7883 0.4564; 0.7877 0.5256 0.4096; 0.8739 0.9980 0.4031; 0.3564 0.8211 0.3250; 0.4259 0.2941 0.3187; 0.8746 0.0373 0.2777; 0.9572 0.5020 0.2734"}}, "run_times": ["a crystal's r²SCAN+rVV10 relaxation in VASP, with steps from PET-MAD, 10 runs (12 to 24 atoms): 274 to 1,537 s each on 16 vCPUs (AMD EPYC, Intel Xeon).", "a search of the faces with the learned potential PET-MAD, 2 runs (48 atoms): 105 to 147 s each on 16 vCPUs (Intel Xeon).", "a film's r²SCAN+rVV10 relaxation in VASP, with steps from PET-MAD, 2 runs (48 atoms): 593 to 893 s each on 16 vCPUs (AMD EPYC).", "relaxations with the learned potential PET-MAD (48 atoms): 30 s on 8 vCPUs (AMD EPYC).", "a film's single points in VASP, in r²SCAN+rVV10, r²SCAN, PBEsol and the LDA, with Bader's charges by critic2 (48 atoms): 639 s on 16 vCPUs (AMD EPYC).", "a film's one-shot HSE06 single point in VASP, after one in r²SCAN+rVV10 (48 atoms): 825 s on 16 vCPUs (AMD EPYC).", "a film's HSE06 single point in VASP, after one in r²SCAN+rVV10 (48 atoms): 6,384 s on 32 vCPUs (Intel Xeon).", "a crystal's single points in VASP, in r²SCAN+rVV10, r²SCAN, PBEsol and the LDA, with Bader's charges by critic2 (12 atoms): 163 s on 8 vCPUs (Intel Xeon).", "a crystal's one-shot HSE06 single point in VASP, after one in r²SCAN+rVV10, 2 runs (12 atoms): 160 to 197 s each on 8 vCPUs (AMD EPYC, Intel Xeon).", "a crystal's HSE06 single point in VASP, after one in r²SCAN+rVV10, 2 runs (12 atoms): 1,028 to 1,148 s each on 32 vCPUs (AMD EPYC).", "a crystal's single points in VASP, in r²SCAN+rVV10, r²SCAN, PBEsol and the LDA, with Bader's charges by critic2 (12 atoms): 179 s on 16 vCPUs (AMD EPYC).", "a crystal's r²SCAN+rVV10 relaxation in VASP, with steps from PET-MAD, 2 runs (12 atoms): 330 to 446 s each on 8 vCPUs (Intel Xeon)."]}